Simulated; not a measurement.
{"formula": "La2WN3", "space_group": "Immm", "property": "electric field gradients and quadrupole couplings", "method": {"name": "r²SCAN", "program": "dft", "known_error": "In our tests on 74 crystals, 83 quadrupole couplings of various elements lay typically 10% from the measured ones, and within 25% four times in five, though small ones can be far off."}, "notes": ["The gradients are for atoms at rest. Vzz is the tensor's principal value of largest size. A coupling is the size of eQVzz/h, for the isotope's tabulated quadrupole moment Q (Stone, IAEA, INDC(NDS)-0833, 2021). A site's number counts its element's sites in the structure's order.", "Spin–orbit coupling is left out, which can move the gradients at and beside W. In our tests it moved some heavy elements' by next to nothing, and Bi's in Bi₂Se₃ by over half.", "We haven't compared a gradient at W with measurement, so the known error doesn't cover it."], "caution": "Some of these results are doubtful; see the notes after them.", "structure": {"cell": {"a": 3.642, "b": 4.011, "c": 13.048}, "sites": [["La", "4i", 0, 0, 0.3531], ["W", "2a", 0, 0, 0], ["N", "2d", 0.5, 0, 0.5], ["N", "4i", 0, 0, 0.1547]], "relaxed_in": "r²SCAN", "starting_structure": "a calculated one from the Alexandria database"}, "values": {"sites": {"La": {"Vzz_1e21_V_per_m2": 5.55, "asymmetry": 0.47, "isotope": "139La", "quadrupole_coupling_size_MHz": 27.6, "highest_NQR_line_MHz": 5.78}, "W": {"Vzz_1e21_V_per_m2": 63.6, "asymmetry": 0.08}, "N1": {"Vzz_1e21_V_per_m2": 3.7, "asymmetry": 0.68, "Vzz_axis": "along a", "isotope": "14N", "quadrupole_coupling_size_MHz": 1.83, "highest_NQR_line_MHz": 1.69}, "N2": {"Vzz_1e21_V_per_m2": 2.74, "asymmetry": 0.96, "Vzz_axis": "along a", "isotope": "14N", "quadrupole_coupling_size_MHz": 1.36, "highest_NQR_line_MHz": 1.34}}}, "ground_state": {"method": "r²SCAN", "program": "dft", "energy_above_hull_meV_per_atom": 55, "magnetic_order": "none"}, "notes_on_the_results": {"notes": ["By Löwdin's projections, N1's p orbital along the axis of Vzz holds 1.30 electrons, and the two across it 1.42 each on average; N2's p orbital along the axis of Vzz holds 1.33 electrons, and the two across it 1.42 each on average. These counts move charge from anions to cations, so they compare only between sites with like neighbours, and to about 0.03 electron. In our tests an imbalance of under 0.2 electron followed the gradient poorly.", "At La and W, a coarser mesh of k-points may change the gradient by up to a quarter, or by 0.04 × 10²¹ V/m² where it is small.", "Where the asymmetry is near 1, Vzz's sign and axis say little."]}, "run_times": {"this_property": ["r²SCAN single point with electric field gradients (6 atoms, 4,500 k-points): 14 s on 16 vCPUs (AMD EPYC).", "r²SCAN single point with electric field gradients (6 atoms, 1,944 k-points): 38 s on 4 vCPUs (AMD EPYC).", "r²SCAN single point (6 atoms, 972 k-points): 26 s on 4 vCPUs (AMD EPYC).", "Together these used 8.0 vCPU-minutes."]}}